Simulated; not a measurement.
{"formula": "Bi3O4F", "space_group": "C2", "property": "electric field gradients and quadrupole couplings", "method": {"name": "r²SCAN", "program": "dft", "known_error": "In our tests on 74 crystals, 83 quadrupole couplings of various elements lay typically 10% from the measured ones, and within 25% four times in five, though small ones can be far off."}, "notes": ["The gradients are for atoms at rest. Vzz is the tensor's principal value of largest size. A coupling is the size of eQVzz/h, for the isotope's tabulated quadrupole moment Q (Stone, IAEA, INDC(NDS)-0833, 2021, and for Bi arXiv:2503.19488). A site's number counts its element's sites in the structure's order. The gradients are calculated with harder PAW data than usual, which can change the gradients at elements other than Bi by about a tenth.", "Spin–orbit coupling is left out, which can move the gradients at and beside Bi. In our tests it moved some heavy elements' by next to nothing, and Bi's in Bi₂Se₃ by over half.", "The remaining notes are on the crystal's structure and ground state.", "With spin–orbit coupling a gap in r²SCAN is usually too narrow, so it needn't be nearer the real one than the gap without."], "caution": "Some of these results are doubtful; see the notes after them.", "values": {"sites": {"Bi1": {"Vzz_1e21_V_per_m2": -22.7, "asymmetry": 0.4, "Vzz_axis": "along b", "isotope": "209Bi", "quadrupole_coupling_size_MHz": 232, "highest_NQR_line_MHz": 38.1}, "Bi2": {"Vzz_1e21_V_per_m2": -31.5, "asymmetry": 0.34, "Vzz_axis": "along b", "isotope": "209Bi", "quadrupole_coupling_size_MHz": 322, "highest_NQR_line_MHz": 53.2}, "Bi3": {"Vzz_1e21_V_per_m2": -57.5, "asymmetry": 0.36, "Vzz_axis": "at 34° to its shortest bond (to O)", "isotope": "209Bi", "quadrupole_coupling_size_MHz": 587, "highest_NQR_line_MHz": 96.8}, "Bi4": {"Vzz_1e21_V_per_m2": -57.3, "asymmetry": 0.51, "Vzz_axis": "at 52° to its shortest bond (to O)", "isotope": "209Bi", "quadrupole_coupling_size_MHz": 584, "highest_NQR_line_MHz": 95.3}, "O1": {"Vzz_1e21_V_per_m2": -6.79, "asymmetry": 0.76, "isotope": "17O", "quadrupole_coupling_size_MHz": 4.2, "highest_NQR_line_MHz": 1.16}, "O2": {"Vzz_1e21_V_per_m2": -6.66, "asymmetry": 0.92, "isotope": "17O", "quadrupole_coupling_size_MHz": 4.12, "highest_NQR_line_MHz": 1.1}, "O3": {"Vzz_1e21_V_per_m2": 7.01, "asymmetry": 0.84, "isotope": "17O", "quadrupole_coupling_size_MHz": 4.34, "highest_NQR_line_MHz": 1.18}, "O4": {"Vzz_1e21_V_per_m2": 7.74, "asymmetry": 0.81, "isotope": "17O", "quadrupole_coupling_size_MHz": 4.79, "highest_NQR_line_MHz": 1.31}, "F": {"Vzz_1e21_V_per_m2": 2.97, "asymmetry": 0.73}}}, "structure": {"cell": {"a": 17.62, "b": 5.654, "c": 5.755, "beta": 100.12}, "sites": [["Bi", "2a", 0, 0, 0], ["Bi", "2b", 0, 0.4157, 0.5], ["Bi", "4c", 0.1565, 0.9196, 0.5368], ["Bi", "4c", 0.1569, 0.5017, 0.0297], ["O", "4c", 0.0689, 0.1409, 0.3618], ["O", "4c", 0.0705, 0.278, 0.8612], ["O", "4c", 0.0999, 0.7582, 0.7998], ["O", "4c", 0.1035, 0.6661, 0.2984], ["F", "4c", 0.248, 0.5203, 0.7403]], "relaxed_in": "r²SCAN", "starting_structure": "a calculated one from the Alexandria database"}, "ground_state": {"method": "r²SCAN", "program": "dft", "energy_above_hull_meV_per_atom": 31, "magnetic_order": "none"}, "notes_on_the_results": {"notes": ["By Löwdin's projections, Bi2's p orbital along the axis of Vzz holds 0.59 electrons, and the two across it 0.50 each on average; Bi3's p orbital along the axis of Vzz holds 0.71 electrons, and the two across it 0.51 each on average; Bi4's p orbital along the axis of Vzz holds 0.72 electrons, and the two across it 0.51 each on average. These counts move charge from anions to cations, so they compare only between sites with like neighbours, and to about 0.03 electron. In our tests such counts followed large changes of a gradient, but not always those of about 10%.", "Where the asymmetry is near 1, Vzz's sign and axis say little.", "The remaining notes are on the crystal's structure and ground state.", "Another structure of this formula, one from the Materials Project in space group P2/c, lies 17 meV per atom below the crystal.", "Without spin–orbit coupling, a wide gap in r²SCAN of an oxide of Bi is typically within about 10% of the measured edge of absorption."]}, "run_times": {"this_property": ["r²SCAN single point with electric field gradients (16 atoms, 147 k-points, 800 eV cutoff): 35 s on 16 vCPUs (AMD EPYC).", "r²SCAN single point (16 atoms, 147 k-points): 13 s on 16 vCPUs (AMD EPYC).", "Together these used 13 vCPU-minutes."]}}